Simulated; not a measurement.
{"material": "amorphous Si₆₇La₂₃B₅Mg₅ oxide", "family": "silicate glasses and oxynitrides", "design": {"base": "Si", "second": "B", "second_percent": 5, "third": "La", "third_percent": 23, "fourth": "Mg", "fourth_percent": 5, "nitrogen": 0}, "nominal_atomic_percent": {"B": 1.78, "La": 8.19, "Mg": 1.78, "O": 64.41, "Si": 23.84}, "method": "One cell of this glass, which learned potentials quenched from the melt and DFT then relaxed. One cell's values scatter about the glass's. Springs kept the hot anions from pairing. So fast a quench leaves more disorder than a real glass has, and the composition may really crystallise or unmix. VASP then calculated the cells in r²SCAN+rVV10 at one k-point, without spin. A cell counts as relaxed if no force is over 0.15 eV/Å. A learned potential proposes how the ions follow a strain or a field, and directions in which it slides are pinned. That can leave one cell's modulus a fifth too high. The moduli are Voigt's averages, an upper bound. Neighbours are counted within 1.32 times the cation's usual distance to its three nearest anions, and their means are over the cations. The mean bond length averages each kind of bond's median. The formation energy is from the elements' crystals and molecules, whose runs had their own cutoff and k-meshes, with no correction. The electrons' responses are plain r²SCAN's. The spectrum is of independent electrons on a finer mesh, with the empty bands raised by HSE06's shift. Tauc's line is fitted where α is 30,000 to 200,000 per cm, and no gap is given where it ends well below the cells' lowest transitions. The index is at 633 nm, from ε∞ in a finite field, with that spectrum's dispersion.", "check_against_measurements": {"summary": "Against measurements on dense films and bulk glasses of oxides and oxynitrides, this method's mean error, and its root-mean-square error in a change, were: density 1% low and 5% (45 cases); Young's modulus 18% low and 21% (29 cases); index 1% high and 3% (34 cases); dielectric constant κ 3% low and 37% (76 cases); Tauc gap 13% low and 23% (31 cases, and 1 with no value). Over amorphous materials of all sorts, they were 1% high and 2% for 50 bond lengths, and 1% high and 13% for 53 coordination numbers. No formation energy or thermal conductivity was compared.", "properties": {"density": {"bar": "met", "least_change_taken_as_resolved": "12%"}, "Young's modulus": {"bar": "missed, with an error in a change of 21% (23% among films), against a bar of 11% and 64% for predicting no change", "least_change_taken_as_resolved": "26%"}, "refractive index": {"bar": "missed, with an error in a change of 4.1% among films, against a bar of 3.5% and 19% for predicting no change", "least_change_taken_as_resolved": "7%"}, "dielectric constant κ": {"bar": "missed, with an error in a change of 37% (45% among films), against a bar of 15% and 90% for predicting no change", "least_change_taken_as_resolved": "57%"}, "Tauc gap": {"bar": "missed, with an error in a change of 23%, against a bar of 9% and 39% for predicting no change", "least_change_taken_as_resolved": "26%"}, "mean bond length": {"bar": "missed, with an error in a change of 2.7% among films, against a bar of 2% and 22% for predicting no change", "least_change_taken_as_resolved": "4%"}, "mean coordination number": {"bar": "missed, with an error in a change of 13% (15% among films), against a bar of 10% and 69% for predicting no change", "least_change_taken_as_resolved": "17%"}}}, "atoms_in_the_cell": {"B": 1, "La": 9, "Mg": 2, "O": 65, "Si": 24}, "density_g_per_cm3": 3.512, "youngs_modulus_gpa": 67.651, "mean_coordination": 4.778, "mean_bond_length_angstrom": 1.971, "formation_energy_ev_per_atom": -3.181, "static_dielectric_constant": 8.677, "refractive_index": 1.652, "tauc_gap_ev": 6.563, "bulk_modulus_gpa": 50.073, "shear_modulus_gpa": 26.533, "electronic_dielectric_constant": 2.691, "hse06_gap_between_levels_at_gamma_ev": 5.563, "failures": [], "structure_from_the_learned_potential": {"cubic_cell_side_angstrom": 11.262, "positions_angstrom": {"B": [[0.753, 9.41, 8.115]], "La": [[5.082, 7.821, 7.63], [8.477, 8.204, 3.517], [0.947, 7.352, 5.559], [7.865, 4.703, 7.248], [1.858, 9.265, 2.089], [9.976, 2.729, 10.27], [8.146, 3.708, 3.443], [4.187, 0.307, 7.988], [3.404, 4.559, 9.106]], "Mg": [[0.186, 10.258, 10.852], [8.339, 8.284, 10.797]], "O": [[4.393, 2.699, 7.55], [8.885, 10.448, 2.185], [9.875, 3.791, 1.111], [10.609, 4.349, 3.459], [2.502, 0.936, 9.124], [2.426, 1.752, 0.402], [0.704, 5.102, 5.604], [9.992, 6.956, 10.384], [9.145, 7.647, 1.345], [0.133, 2.5, 5.203], [4.766, 3.844, 10.716], [4.746, 6.561, 9.665], [6.666, 8.261, 9.817], [4.807, 6.395, 2.609], [2.29, 1.638, 3.054], [1.289, 3.714, 1.792], [1.953, 6.154, 9.948], [8.896, 0.463, 8.621], [4.698, 6.662, 5.209], [7.873, 2.796, 8.545], [7.927, 1.827, 4.676], [2.322, 10.01, 0.002], [10.752, 9.162, 3.494], [10.183, 0.554, 3.871], [4.559, 11.176, 10.972], [9.374, 4.184, 5.592], [6.984, 10.682, 0.48], [0.211, 0.969, 10.452], [6.409, 6.743, 0.588], [9.373, 9.95, 10.911], [2.72, 7.684, 3.767], [0.258, 10.913, 1.702], [2.979, 1.646, 5.672], [2.691, 6.957, 7.486], [1.387, 8.701, 9.11], [3.932, 3.24, 1.917], [9.683, 7.549, 5.514], [0.18, 6.715, 8.074], [0.906, 9.251, 6.812], [10.399, 0.461, 6.517], [3.979, 4.183, 5.384], [6.247, 4.295, 1.691], [1.287, 3.239, 9.776], [5.962, 1.876, 0.758], [6.839, 0.797, 6.964], [8.811, 1.266, 0.37], [8.992, 9.546, 7.164], [5.486, 5.396, 7.276], [6.344, 10.893, 4.618], [4.038, 9.501, 9.08], [6.382, 0.816, 9.5], [4.527, 9.821, 6.226], [3.662, 10.886, 3.966], [7.47, 6.141, 2.962], [0.01, 5.994, 1.478], [4.496, 8.534, 0.222], [11.058, 10.273, 8.659], [5.164, 8.756, 3.768], [1.206, 0.076, 4.847], [5.387, 1.97, 5.153], [0.376, 8.39, 0.603], [6.611, 4.618, 5.1], [8.878, 7.014, 8.03], [9.718, 4.767, 8.881], [7.184, 7.843, 6.218]], "Si": [[2.454, 2.595, 1.755], [5.527, 7.502, 10.686], [8.603, 10.98, 0.617], [1.623, 1.721, 10.217], [6.018, 0.544, 11.103], [10.911, 4.059, 5.081], [5.175, 3.306, 0.87], [7.503, 1.264, 8.391], [10.567, 7.226, 0.692], [10.411, 10.606, 2.804], [9.852, 10.79, 7.703], [1.679, 7.126, 8.747], [3.774, 9.768, 10.655], [8.689, 8.014, 6.712], [5.23, 5.194, 5.685], [4.192, 2.698, 5.972], [4.922, 10.084, 4.702], [6.72, 1.066, 5.325], [11.089, 0.92, 5.145], [2.574, 0.782, 4.364], [11.109, 4.431, 1.89], [4.285, 7.355, 3.799], [10.113, 6.298, 8.886], [6.23, 5.925, 1.965]]}}, "structure_relaxed_by_dft": {"cubic_cell_side_angstrom": 11.265, "positions_angstrom": {"B": [[0.795, 9.417, 8.141]], "La": [[5.064, 7.824, 7.625], [8.471, 8.214, 3.517], [0.936, 7.367, 5.578], [7.87, 4.682, 7.26], [1.853, 9.243, 2.066], [9.982, 2.729, 10.275], [8.166, 3.724, 3.439], [4.204, 0.312, 7.994], [3.393, 4.562, 9.119]], "Mg": [[0.183, 10.275, 10.864], [8.326, 8.306, 10.79]], "O": [[4.374, 2.707, 7.562], [8.895, 10.454, 2.185], [9.887, 3.797, 1.114], [10.639, 4.352, 3.467], [2.497, 0.891, 9.128], [2.432, 1.756, 0.397], [0.705, 5.108, 5.641], [9.975, 6.966, 10.38], [9.131, 7.664, 1.334], [0.129, 2.501, 5.223], [4.792, 3.816, 10.698], [4.706, 6.579, 9.677], [6.656, 8.258, 9.803], [4.797, 6.386, 2.607], [2.278, 1.658, 3.056], [1.305, 3.738, 1.776], [1.898, 6.13, 9.966], [8.918, 0.461, 8.636], [4.697, 6.667, 5.209], [7.872, 2.789, 8.553], [7.926, 1.837, 4.659], [2.316, 10.029, 11.262], [10.772, 9.157, 3.489], [10.189, 0.548, 3.875], [4.561, 11.187, 10.97], [9.379, 4.196, 5.585], [6.988, 10.662, 0.477], [0.21, 0.977, 10.461], [6.394, 6.741, 0.581], [9.383, 9.956, 10.911], [2.71, 7.687, 3.77], [0.264, 10.917, 1.697], [2.971, 1.653, 5.67], [2.687, 6.924, 7.508], [1.409, 8.689, 9.136], [3.941, 3.242, 1.907], [9.669, 7.567, 5.515], [0.16, 6.755, 8.074], [0.959, 9.264, 6.835], [10.412, 0.443, 6.522], [3.984, 4.181, 5.375], [6.255, 4.297, 1.679], [1.32, 3.224, 9.746], [5.97, 1.861, 0.766], [6.863, 0.784, 6.964], [8.792, 1.267, 0.36], [9.02, 9.532, 7.208], [5.491, 5.402, 7.277], [6.357, 10.892, 4.606], [4.039, 9.508, 9.08], [6.397, 0.798, 9.501], [4.526, 9.834, 6.219], [3.672, 10.902, 3.955], [7.462, 6.157, 2.961], [11.257, 6.012, 1.487], [4.493, 8.552, 0.227], [11.092, 10.278, 8.681], [5.157, 8.758, 3.757], [1.211, 0.074, 4.841], [5.384, 1.948, 5.189], [0.361, 8.399, 0.581], [6.613, 4.619, 5.097], [8.859, 6.994, 8.02], [9.732, 4.766, 8.884], [7.162, 7.889, 6.227]], "Si": [[2.459, 2.602, 1.751], [5.514, 7.512, 10.687], [8.606, 10.982, 0.617], [1.635, 1.708, 10.213], [6.028, 0.533, 11.107], [10.925, 4.064, 5.094], [5.188, 3.295, 0.862], [7.519, 1.249, 8.397], [10.554, 7.236, 0.682], [10.425, 10.607, 2.807], [9.879, 10.787, 7.726], [1.665, 7.114, 8.764], [3.772, 9.785, 10.656], [8.673, 8.02, 6.719], [5.233, 5.196, 5.686], [4.183, 2.699, 5.979], [4.927, 10.095, 4.689], [6.732, 1.062, 5.323], [11.096, 0.918, 5.15], [2.574, 0.789, 4.357], [11.122, 4.441, 1.893], [4.281, 7.355, 3.796], [10.102, 6.306, 8.885], [6.224, 5.925, 1.962]]}}, "run_times": ["melt and quench on the learned potential PET-MAD-S 1.6 (with VASP's single points, to correct its pressure), 6 runs (99 to 101 atoms): 6,932 to 10,114 s each on 4 vCPUs (AMD EPYC).", "r²SCAN+rVV10 relaxation in VASP, 6 runs (99 to 101 atoms): 289 to 2,607 s each on 16 vCPUs (AMD EPYC, Intel Xeon).", "r²SCAN response to a field in VASP, 4 runs (99 to 101 atoms): 2,161 to 2,559 s each on 16 vCPUs (AMD EPYC).", "r²SCAN response to a field in VASP (again, by damped steps, as the Born charges had missed their sum rule) (101 atoms): 2,897 s on 16 vCPUs (AMD EPYC).", "r²SCAN+rVV10 force constants in VASP, 4 runs (99 to 101 atoms): 567 to 1,210 s each on 16 vCPUs (AMD EPYC, Intel Xeon).", "r²SCAN+rVV10 elastic constants in VASP, 6 runs (99 to 101 atoms): 1,304 to 2,407 s each on 16 vCPUs (AMD EPYC, Intel Xeon).", "HSE06 levels in VASP, 4 runs (99 to 101 atoms): 181 to 308 s each on 16 vCPUs (AMD EPYC, Intel Xeon).", "r²SCAN optical spectrum in VASP, 4 runs (99 to 101 atoms): 658 to 961 s each on 16 vCPUs (AMD EPYC, Intel Xeon)."]}